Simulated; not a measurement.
{"formula": "La6P3Se2S", "space_group": "C2/m", "property": "plasma frequency and Fermi velocity", "method": {"name": "r²SCAN+rVV10", "program": "The DFT code and BoltzTraP2 26.3.1", "known_error": "In our tests on 28 metals, its plasma frequencies missed the measured ones by 13% in the median and were mostly too high, most of all in the magnets Fe and FeSn, at 1.7 and 2.6 times the measured."}, "notes": ["BoltzTraP2 interpolated the bands from 10432 irreducible k-points. The sums over the Fermi surface are at 300 K, without spin–orbit coupling. The plasma frequency is Drude's, unscreened. All electrons are taken to have one mean free path λ, which isn't calculated. Correlations that make electrons heavier are left out."], "structure": {"cell": {"a": 18.623, "b": 4.251, "c": 8.554, "beta": 103.65}, "sites": [["La", "4i", 0.163, 0, 0.0924], ["La", "4i", 0.1677, 0, 0.5737], ["La", "4i", 0.4964, 0, 0.752], ["P", "2a", 0, 0, 0], ["P", "4i", 0.3328, 0, 0.6658], ["Se", "4i", 0.3336, 0, 0.1666], ["S", "2c", 0, 0, 0.5]], "relaxed_in": "r²SCAN+rVV10", "starting_structure": "a calculated one from the Alexandria database"}, "values": {"plasma_frequency_eV": 3.94, "rms_fermi_velocity_1e5_m_per_s": 6.5, "resistivity_times_mean_free_path_1e-16_ohm_m2": 21.5, "lowest_plasma_frequency_eV": 3.77, "highest_plasma_frequency_eV": 4.07, "resistivity_times_mean_free_path_along_best_axis_1e-16_ohm_m2": 20.6, "resistivity_times_mean_free_path_along_worst_axis_1e-16_ohm_m2": 22.6}, "ground_state": {"method": "r²SCAN+rVV10", "program": "dft", "energy_above_hull_meV_per_atom": 3, "magnetic_order": "none"}, "notes_on_the_results": {"notes": ["The plasma frequency is 4.07 eV at 15° from the normal to the bc plane, 3.97 along b and 3.77 at 15° from c, with a root mean square of 3.94. On their own k-mesh, these sums have 0.38 states per eV and atom at the Fermi level.", "The resistivity times λ is 20.6 × 10⁻¹⁶ Ω m² at 10° from the normal to the bc plane, 21.5 along b and 22.6 at 10° from c, with a harmonic mean of 21.5."]}, "run_times": {"this_property": ["r²SCAN+rVV10 single point with band energies, 19 runs (12 atoms, 135 k-points): from 15 s (bands at 69 k-points) to 85 s (bands at 1,490 k-points) on 16 vCPUs (AMD EPYC), summing to 17 min.", "BoltzTraP2, band interpolation and Boltzmann transport, 4 runs (12 atoms, 5 bands): from 4 s (69 irreducible k-points) to 10 s (1,352 irreducible k-points) on 4 vCPUs, summing to 23 s.", "BoltzTraP2, band interpolation and Boltzmann transport, 2 runs (12 atoms, 5 bands): 48 s (3,692 irreducible k-points) and 9.0 min (10,432 irreducible k-points) on 32 vCPUs (AMD EPYC).", "Together these used 9.9 vCPU-hours."]}}